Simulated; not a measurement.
{"material": "amorphous SiO₂/largely crystalline HfO₂ with an oxide layer of 50% La and 50% U", "family": "dipole layers between amorphous silica and largely crystalline hafnia", "design": {"dopant": "U", "codopant": "La", "share": 50}, "added_cations_1e14_per_cm2": {"La": 3.63, "U": 3.63}, "method": "Learned potentials made this structure. NEP89 quenched the two films, and PET-MAD relaxed them, and then, with every mass set to 25 u, melted the middle of the stack at 5000 K, held it at 3200 K for 4.5 ps, cooled it to 1400 K in 9 ps and then to 100 K, and relaxed it. r²SCAN at 500 eV (PAW, Γ point, dipole correction) then relaxed it for up to 12 steps, towards 0.12 eV/Å. Atoms tagged 0 stayed where the potentials put them, and those tagged 2 moved as one body. The undoped stacks' and crystalline oxides' values were calculated beforehand in the DFT code, with the same PAW files. A threshold shift is the vacuum step of a blank, which is the same stack with a layer of HfO₂, less this stack's.", "check_against_measurements": "This method missed its check: for six elements, differences between mean shifts were 0.32 V off, where 0.25 was allowed and predicting no change gives 0.44. That supports a large change's direction, and not its size. The other quantities are unchecked. No measured shift was compared for U.", "limits": "There is no silicon channel, gate metal or fixed charge, and the layer was put at the interface by hand. The potentials have no explicit long-range electrostatics. PET-MAD's energies favour large dipoles more than r²SCAN's do, so it probably exaggerates differences between layers. The slab's free faces can set its gap. The melt's height is fixed by an assumed volume for each oxide, which the added thickness mostly repeats.", "note": "This is one small glass. Its step scatters from glass to glass by 0.6 to 1.2 V, depending on the layer, so only the mean of many is a prediction. A state's shares are as the DFT code divides it among the atoms, and another division would give other shares.", "zero_of_the_shifts": "The blank only adds HfO₂ to HfO₂, which should shift nothing, yet its vacuum step lies 0.26 ± 0.05 V from that of the stack with no layer, for an unknown cause. So the zero of these shifts is unsure by about that much, and those from the blank were mostly more negative than the measured ones.", "threshold_shift_of_all_cells_V": {"mean": -0.339, "standard_error": 0.064, "cells": 125, "mean_from_the_stack_with_no_layer": -0.081}, "r2SCAN": {"vacuum_step_hafnia_less_silica_eV": -0.53, "slab_gap_eV": 1.534, "highest_filled_state_shares": {"Si": 0.0, "O": 0.95, "Hf": 0.05, "U": 0.0, "La": 0.0}, "lowest_empty_state_shares": {"Si": 0.0, "O": 0.09, "Hf": 0.0, "U": 0.9, "La": 0.0}, "threshold_shift_V": -0.091, "largest_force_left_eV_per_angstrom": 0.049, "dopants": {"La": {"effective_coordination_number": 5.71, "oxygen_bond_angstrom": 2.441, "share_of_its_oxygens_on_Si": 0.38, "share_of_its_oxygens_on_Hf": 0.52}, "U": {"effective_coordination_number": 5.0, "oxygen_bond_angstrom": 2.035, "share_of_its_oxygens_on_Si": 0.22, "share_of_its_oxygens_on_Hf": 0.61}}, "Si_O_Si_bridges": 42, "oxygens_on_one_Si": 12, "O_O_bonds": 0}, "structure_from_the_learned_potentials": {"cell_angstrom": [10.5, 10.5, 30.0], "elements": "Si O O Si Si O O O O Si O O O Si O Si O Si O O O O Si O Si Si Si Si O O Si O O O Si Si Si Si O O O O Si O O O Si O O O O O O O O Si O O O O O O O O O Si O Si O Si O Si O O O Hf O O Hf O Hf Hf Hf O O Hf Hf O Hf O O O Hf O Hf O O O O O Hf Hf O O Hf O Hf O O O O O O Hf Hf O O Hf O O O O O Hf O Hf O O O Hf O Hf O O O Hf Hf O O Hf O O O O U O O O O O O O O La O La O U O O O O La U O O U La O O", "tags": "01111010111010101101110001110011001101001000010100111111110111100010000121221121212121122221121111212221221111211112212212112222221221121211212111111111111111111111111111", "positions_angstrom": [[6.169, 8.598, 8.428], [0.477, 10.468, 11.558], [9.58, 3.141, 9.64], [9.588, 10.043, 10.877], [8.34, 3.884, 13.462], [3.147, 6.063, 6.669], [3.054, 5.559, 11.003], [7.966, 6.501, 5.925], [5.562, 8.12, 9.861], [7.858, 8.946, 13.143], [5.844, 9.978, 17.328], [3.481, 0.656, 8.088], [6.711, 3.766, 13.365], [1.668, 5.991, 7.359], [8.77, 4.884, 14.682], [1.436, 3.488, 6.06], [0.942, 9.1, 15.383], [1.194, 1.286, 12.167], [7.749, 8.847, 8.619], [9.017, 2.437, 13.74], [4.995, 1.144, 10.125], [1.237, 7.338, 11.482], [9.06, 3.06, 6.405], [9.16, 4.525, 7.05], [2.323, 1.757, 8.276], [10.155, 3.829, 10.986], [5.09, 3.522, 13.401], [1.66, 6.221, 10.427], [2.502, 4.258, 5.047], [5.231, 5.897, 5.269], [8.715, 7.783, 9.352], [9.006, 4.34, 12.026], [0.892, 1.212, 8.798], [1.892, 6.64, 8.839], [6.385, 7.326, 11.016], [10.123, 1.646, 14.636], [6.396, 6.218, 6.413], [2.426, 9.097, 16.088], [6.425, 4.864, 7.35], [9.197, 1.808, 7.439], [4.581, 2.984, 14.834], [5.918, 7.503, 7.268], [6.14, 3.351, 6.773], [2.119, 2.193, 6.724], [5.834, 2.175, 7.842], [2.971, 2.669, 9.541], [3.899, 4.96, 5.696], [5.568, 6.019, 11.429], [10.445, 3.09, 5.465], [4.702, 3.563, 6.024], [3.741, 7.408, 12.859], [2.732, 1.211, 11.715], [0.53, 5.063, 10.476], [0.586, 2.699, 11.676], [6.964, 9.676, 14.313], [3.824, 2.031, 10.842], [4.61, 2.926, 11.953], [9.079, 0.632, 9.812], [7.493, 2.953, 5.89], [4.292, 4.988, 13.396], [7.858, 6.971, 10.478], [9.838, 8.641, 10.105], [3.939, 8.436, 19.426], [9.209, 6.753, 8.257], [0.376, 6.528, 6.438], [5.028, 0.92, 8.507], [8.444, 9.948, 12.018], [9.854, 1.72, 8.921], [5.696, 10.062, 8.007], [9.309, 6.097, 6.808], [1.32, 4.409, 7.42], [4.104, 6.016, 12.131], [7.353, 10.09, 23.136], [7.328, 0.653, 19.311], [2.099, 2.355, 24.901], [5.603, 3.726, 23.426], [7.506, 3.464, 19.344], [9.376, 10.368, 17.704], [3.855, 6.31, 24.529], [2.052, 6.178, 20.975], [2.103, 3.725, 23.428], [5.663, 9.828, 19.56], [9.102, 8.977, 23.428], [5.738, 6.137, 20.844], [5.606, 5.165, 24.952], [7.342, 2.114, 20.807], [0.302, 7.259, 20.812], [7.351, 7.565, 22.944], [0.355, 6.312, 24.529], [0.35, 7.564, 22.944], [9.103, 7.606, 24.902], [5.692, 8.685, 21.297], [10.317, 8.662, 17.117], [5.605, 10.415, 24.951], [1.91, 4.648, 19.462], [5.629, 5.172, 17.218], [3.533, 10.184, 15.7], [3.909, 0.426, 18.996], [2.1, 7.605, 24.904], [9.085, 1.019, 21.119], [2.102, 8.976, 23.43], [7.355, 6.311, 24.528], [3.848, 7.564, 22.945], [5.608, 3.487, 21.237], [0.353, 1.062, 24.526], [0.353, 10.089, 23.138], [0.42, 2.022, 20.849], [1.958, 8.701, 21.217], [10.411, 8.398, 19.122], [7.539, 6.004, 19.006], [0.349, 2.313, 22.942], [1.342, 5.259, 14.694], [9.172, 4.516, 17.404], [9.131, 4.671, 19.648], [7.395, 7.316, 20.804], [9.103, 10.415, 24.952], [3.846, 2.313, 22.943], [5.83, 4.725, 19.239], [0.355, 4.841, 23.139], [2.104, 10.414, 24.952], [2.056, 3.506, 21.289], [5.6, 2.356, 24.897], [1.966, 4.772, 17.289], [3.901, 7.047, 20.834], [2.106, 5.163, 24.953], [3.853, 1.062, 24.527], [9.1, 2.356, 24.898], [3.853, 4.84, 23.138], [5.601, 7.606, 24.9], [9.103, 3.727, 23.426], [9.087, 3.476, 21.34], [7.354, 1.063, 24.525], [3.852, 10.089, 23.138], [9.078, 6.157, 21.101], [3.844, 5.376, 19.418], [5.602, 8.977, 23.428], [2.256, 9.859, 19.611], [7.348, 2.316, 22.941], [8.272, 8.511, 16.483], [9.057, 10.044, 19.738], [9.104, 5.165, 24.952], [0.292, 5.864, 19.239], [7.354, 4.842, 23.136], [7.394, 8.666, 19.32], [3.908, 2.195, 20.504], [0.214, 2.626, 15.784], [5.51, 0.906, 20.984], [3.064, 7.683, 15.584], [0.489, 0.384, 19.614], [2.369, 0.924, 21.06], [5.626, 7.266, 15.103], [0.922, 1.203, 13.756], [5.115, 2.809, 18.822], [7.564, 6.234, 16.528], [9.124, 8.714, 21.324], [4.518, 1.616, 16.867], [4.382, 10.088, 13.176], [4.855, 8.732, 14.195], [6.538, 8.212, 12.392], [6.874, 1.666, 16.267], [1.881, 9.182, 17.626], [8.948, 7.907, 13.637], [3.741, 5.419, 15.893], [0.143, 4.7, 16.15], [10.206, 6.772, 16.353], [9.316, 0.365, 15.178], [7.636, 10.441, 16.423], [0.673, 7.41, 13.618], [0.191, 3.324, 19.357], [2.693, 2.733, 19.015]]}, "structure_after_r2SCAN": {"cell_angstrom": [10.5, 10.5, 30.0], "elements": "Si O O Si Si O O O O Si O O O Si O Si O Si O O O O Si O Si Si Si Si O O Si O O O Si Si Si Si O O O O Si O O O Si O O O O O O O O Si O O O O O O O O O Si O Si O Si O Si O O O Hf O O Hf O Hf Hf Hf O O Hf Hf O Hf O O O Hf O Hf O O O O O Hf Hf O O Hf O Hf O O O O O O Hf Hf O O Hf O O O O O Hf O Hf O O O Hf O Hf O O O Hf Hf O O Hf O O O O U O O O O O O O O La O La O U O O O O La U O O U La O O", "tags": "01111010111010101101110001110011001101001000010100111111110111100010000121221121212121122221121111212221221111211112212212112222221221121211212111111111111111111111111111", "positions_angstrom": [[6.169, 8.598, 8.428], [0.445, 10.524, 11.498], [9.632, 3.162, 9.599], [9.569, 10.05, 10.839], [8.344, 3.785, 13.379], [3.147, 6.063, 6.669], [3.029, 5.492, 10.985], [7.966, 6.501, 5.925], [5.588, 8.104, 9.864], [7.911, 8.851, 13.084], [5.878, 9.783, 17.146], [3.481, 0.656, 8.088], [6.718, 3.682, 13.324], [1.668, 5.991, 7.359], [8.811, 4.772, 14.592], [1.436, 3.488, 6.06], [0.944, 9.1, 15.249], [1.201, 1.307, 12.118], [7.749, 8.847, 8.619], [9.022, 2.335, 13.604], [4.998, 1.127, 10.118], [1.327, 7.404, 11.439], [9.06, 3.06, 6.405], [9.16, 4.525, 7.05], [2.323, 1.757, 8.276], [10.17, 3.846, 10.955], [5.098, 3.486, 13.343], [1.674, 6.239, 10.42], [2.502, 4.258, 5.047], [5.231, 5.897, 5.269], [8.728, 7.79, 9.339], [8.964, 4.287, 11.953], [0.892, 1.212, 8.798], [1.892, 6.64, 8.839], [6.414, 7.246, 10.97], [10.098, 1.554, 14.537], [6.396, 6.218, 6.413], [2.439, 9.021, 15.906], [6.425, 4.864, 7.35], [9.197, 1.808, 7.439], [4.543, 2.968, 14.763], [5.918, 7.503, 7.268], [6.14, 3.351, 6.773], [2.119, 2.193, 6.724], [5.834, 2.175, 7.842], [2.982, 2.676, 9.519], [3.899, 4.96, 5.696], [5.603, 5.902, 11.27], [10.445, 3.09, 5.465], [4.702, 3.563, 6.024], [3.894, 7.394, 12.684], [2.736, 1.179, 11.672], [0.483, 5.144, 10.514], [0.643, 2.752, 11.651], [7.019, 9.55, 14.269], [3.821, 2.013, 10.81], [4.6, 2.914, 11.908], [9.041, 0.65, 9.795], [7.493, 2.953, 5.89], [4.36, 4.979, 13.323], [7.899, 6.94, 10.447], [9.859, 8.658, 10.066], [4.043, 8.204, 19.234], [9.209, 6.753, 8.257], [0.376, 6.528, 6.438], [5.028, 0.92, 8.507], [8.415, 9.897, 11.961], [9.854, 1.72, 8.921], [5.696, 10.062, 8.007], [9.309, 6.097, 6.808], [1.32, 4.409, 7.42], [4.164, 5.957, 12.019], [7.464, 9.84, 22.954], [7.427, 0.448, 19.063], [2.21, 2.104, 24.72], [5.714, 3.476, 23.245], [7.616, 3.267, 19.182], [9.518, 10.235, 17.548], [3.966, 6.06, 24.347], [2.148, 5.936, 20.791], [2.214, 3.474, 23.247], [5.743, 9.595, 19.388], [9.213, 8.726, 23.247], [5.838, 5.908, 20.679], [5.716, 4.914, 24.771], [7.415, 1.884, 20.614], [0.406, 7.03, 20.635], [7.462, 7.314, 22.763], [0.466, 6.061, 24.347], [0.461, 7.313, 22.763], [9.214, 7.356, 24.72], [5.78, 8.437, 21.107], [10.388, 8.514, 16.97], [5.715, 10.164, 24.77], [2.013, 4.44, 19.273], [5.71, 4.972, 17.068], [3.565, 10.095, 15.55], [3.985, 0.203, 18.824], [2.211, 7.354, 24.722], [9.152, 0.788, 20.943], [2.213, 8.725, 23.249], [7.465, 6.061, 24.346], [3.958, 7.313, 22.764], [5.715, 3.26, 21.061], [0.464, 0.812, 24.345], [0.464, 9.839, 22.957], [0.491, 1.816, 20.677], [2.079, 8.449, 21.033], [10.535, 8.209, 18.952], [7.63, 5.809, 18.842], [0.46, 2.063, 22.761], [1.389, 5.055, 14.548], [9.229, 4.396, 17.25], [9.244, 4.454, 19.475], [7.497, 7.092, 20.632], [9.214, 10.164, 24.771], [3.957, 2.063, 22.761], [5.94, 4.524, 19.082], [0.465, 4.59, 22.958], [2.214, 10.163, 24.771], [2.17, 3.266, 21.076], [5.711, 2.106, 24.716], [2.064, 4.611, 17.116], [3.999, 6.821, 20.661], [2.216, 4.913, 24.772], [3.964, 0.812, 24.345], [9.211, 2.106, 24.716], [3.964, 4.589, 22.957], [5.711, 7.355, 24.719], [9.214, 3.477, 23.245], [9.23, 3.228, 21.145], [7.464, 0.812, 24.344], [3.963, 9.839, 22.957], [9.186, 5.923, 20.924], [3.948, 5.151, 19.239], [5.713, 8.727, 23.246], [2.338, 9.63, 19.448], [7.459, 2.065, 22.76], [8.34, 8.378, 16.42], [9.155, 9.831, 19.582], [9.215, 4.914, 24.771], [0.396, 5.665, 19.033], [7.465, 4.592, 22.955], [7.49, 8.466, 19.152], [3.994, 1.962, 20.314], [0.138, 2.502, 15.732], [5.623, 0.65, 20.8], [2.996, 7.61, 15.3], [0.589, 0.179, 19.475], [2.489, 0.683, 20.899], [5.623, 7.181, 15.076], [0.949, 1.186, 13.705], [5.269, 2.56, 18.693], [7.606, 6.121, 16.391], [9.23, 8.474, 21.137], [4.513, 1.526, 16.748], [4.511, 10.01, 13.052], [4.917, 8.665, 14.117], [6.6, 8.058, 12.386], [6.864, 1.524, 16.112], [1.976, 8.996, 17.461], [9.04, 7.847, 13.545], [3.817, 5.35, 15.786], [0.203, 4.572, 16.019], [10.308, 6.646, 16.128], [9.278, 0.276, 15.054], [7.69, 10.339, 16.388], [0.75, 7.312, 13.572], [0.311, 3.115, 19.161], [2.827, 2.518, 18.748]]}, "run_times": ["melt and quench of 2 cells with the learned potential PET-MAD, 64 runs (170 atoms): 2,102 to 7,234 s each on 4 vCPUs (AMD EPYC, Intel Xeon).", "r²SCAN relaxation, 128 runs (170 atoms): 391 to 4,549 s each on 16 vCPUs (AMD EPYC, Intel Xeon).", "HSE06 single point, 4 runs (170 atoms): 601 to 2,364 s each on 16 vCPUs (AMD EPYC, Intel Xeon)."]}